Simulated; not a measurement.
{"subject": "Diffusion of one C adatom on bare CoSi₂(111), ending in a Si–Co–Si trilayer", "series": ["Adatoms on bare CoSi₂(111), ending in a Si–Co–Si trilayer, in which the adatom changes", "C adatoms on bare faces of compounds and semiconductors, in which the substrate changes"], "substrate": "The cell has Co₂₇Si₅₄ and one adatom, in 11.26 × 11.26 Å at 120°, and is 23.1 Å high. The slab was cut from the bulk crystal, with 3 Si–Co–Si trilayers. The lowest is held at the bulk's places. Its lattice constants are r²SCAN+rVV10's. The clean slab was relaxed in each semilocal method, also from one random shake, which found nothing lower by over 0.02 eV.", "method": {"r²SCAN+rVV10": "Plane-wave PAW in the DFT code, with a cutoff of 510 eV (the middle of a smooth one), 3 × 3 k-points centred on Γ, Gaussian smearing of 0.15 eV extrapolated to zero, and a dipole correction. Sites and saddles were run without spin, unless a test of each found a lower magnetic state. Each site and saddle is converged to 0.03 eV/Å on DFT's own forces, and each saddle's DFT curvature along its path is negative or nearly zero, unless a doubt says otherwise. Forces had an SCF tolerance of 1e-6 eV an atom, which is looser than the default. Each energy had the default, and the program's search for lower electronic states.", "rev-vdW-DF2": "Converged in the same way in the same cell, with a cutoff of 420 eV. Its points began at r²SCAN+rVV10's, and it had no search of its own for other sites or paths.", "RPBE": "Converged in the same way in the same cell, with a cutoff of 420 eV. Its points began at r²SCAN+rVV10's, and it had no search of its own for other sites or paths.", "search": "The learned potential PET-OMat-S v1.0.0, corrected to this case's 38 r²SCAN+rVV10 points, proposed the structures. From 7 unlike places it found 7 sites and traced 17 paths between sites. Exchange with the surface's atoms isn't covered. Every energy here is DFT's, but which sites a saddle joins, and the stability of each point in other directions, rest on that corrected potential.", "left_out": "The energies have no zero-point or thermal part, and no spin–orbit coupling. The cell is neutral, and the surface has no defects but those named."}, "known_errors": ["Against 87 measured barriers on flat faces, mostly of metals, r²SCAN+rVV10's median error is 26% (0.08 eV), more often too high than too low, which misses our mark of 20%. Between cases that share an adatom or a substrate and differ by over 0.1 eV, it has the right order in 169 of 186 pairs, with a mean error of 47% of the mean difference. The measurements have errors too, and those of different laboratories sometimes differ severalfold. Only 9 of them aren't on metals (Ge(001), Si(001), TiO2(110), graphene), and there the median error is 31% (0.09 eV), or 26% in PBEsol.", "Against 26 measured adsorption energies of metal atoms, nearly all on metals, r²SCAN+rVV10's median error is 26% (0.53 eV; always guessing the measured median gives 15%), and it binds too strongly in 21. That misses our mark of 10%.", "A harder search from other starts, begun on another potential, was made for 19 random cases of this sort (4 slower ones, on the less symmetric faces above all, had not ended, and may do worse). It changed 1 of 18 barriers by over 0.03 eV (+0.12 eV), and 3 more had a value in only one of the searches. Rearranged structures are only met by chance, and it met one over 0.1 eV below the usual search's lowest in 4 of those cases. In one its lowest site was 0.1 eV (3%) lower.", "Thicker or wider slabs of this sort weren't tried with an adatom."], "meanings": "An adsorption energy is from the clean slab and the free atom, and is negative where the atom binds. A barrier for hopping is the highest saddle on the lowest route that was found from the adatom's lowest site to a copy of it, less that site's energy. A structure counts as rearranged, and not as a site, if an atom of the slab has left its place, or if the adatom lies over 2 Å below where it would touch the slab from above (by covalent radii).", "energies_eV": {"barrier for hopping, in the easiest direction": {"r²SCAN+rVV10": 0.632, "rev-vdW-DF2": 0.665, "RPBE": 0.698}, "adsorption energy": {"r²SCAN+rVV10": -6.172, "rev-vdW-DF2": -6.273, "RPBE": -5.814}}, "agreement_between_methods": ["The barrier for hopping spans 0.066 eV among these 3 methods, or 10% of their mean size.", "The adsorption energy spans 0.459 eV among these 3 methods, or 8% of their mean size.", "They agree on the sign of each energy that more than one of them gives."], "rates_per_second": {"about": "At 25, 100, 250 and 400 °C, for crossing one copy of that saddle from the site that its barrier counts from, by transition-state theory with no tunnelling or recrossing. Every method takes r²SCAN+rVV10's prefactors, which treat the adatom alone, on a held slab, as a quantum harmonic oscillator. The prefactors haven't been checked against measurements, and an error of 0.1 eV in a barrier changes a rate 49-fold at 25 °C and 5.6-fold at 400 °C.", "hopping, in the easiest direction": {"prefactor": "1.1e13, 1.0e13, 1.0e13, 9.9e12 (from vibrations of 9.2, 18.4 and 20.3 THz at the site, and 16.2 and 21.8 THz across the saddle)", "r²SCAN+rVV10": "2.2e2, 3.0e4, 8.2e6, 1.8e8", "rev-vdW-DF2": "6.2e1, 1.1e4, 4.0e6, 1.0e8", "RPBE": "1.7e1, 3.9e3, 1.9e6, 5.9e7", "fastest_over_slowest": "13, 7.8, 4.3, 3.1"}}, "routes_in_r²SCAN+rVV10": {"barrier for hopping, in the easiest direction": "Routes of this height span the whole plane. On the corrected potential one of them has 7 moves, of 0.2, 0.8, 0.8, 0.9, 0.6, 0.9 and 0.2 Å, and advances by (-3.8, 0.0) Å. A move of under 0.3 Å is the surface's own rearrangement, such as a dimer's flip."}, "sites_and_saddles_in_r²SCAN+rVV10": {"lowest site": {"nearest_neighbours_A": "1 Co at 1.83, 2 Si at 1.90, 1 Si at 2.02", "height_over_the_clean_slab's_outermost_atom_A": -0.13, "most_displaced_atom_of_the_slab": "Co, by 1.08 Å, with its neighbours 1 C at 1.83, 2 Si at 2.23, 1 Si at 2.26 Å", "adatom's_Bader_charge_e": -2.16, "adatom's_Hirshfeld_moment_muB": 0.01, "cell's_moment_muB": 0.5, "change_in_the_work_function_eV": -0.26, "atoms_around_the_adatom_A": "C 0.00 0.00 0.00; Co 1.53 -0.88 -0.48; Si 0.52 1.81 0.24; Si -1.31 -1.35 0.24; Si -1.34 0.77 -1.30; Si 0.68 -0.39 -2.87; Si 2.57 0.84 -1.43; Si 0.56 -2.65 -1.43; Co -1.30 2.94 -0.54; Co -3.20 -0.35 -0.54; Si -3.19 1.84 0.09; Si 3.17 -1.83 0.75; Co 2.39 2.87 -0.51; Co -1.29 -3.51 -0.51; Co -1.22 0.70 -3.57"}, "saddle of the hop": {"energy_over_the_lowest_site_eV": 0.632, "nearest_neighbours_A": "1 Co at 1.84, 2 Si at 1.87", "height_over_the_clean_slab's_outermost_atom_A": 0.3, "most_displaced_atom_of_the_slab": "Co, by 0.83 Å", "adatom's_Bader_charge_e": -1.82, "adatom's_Hirshfeld_moment_muB": 0.0, "change_in_the_work_function_eV": -0.1, "adatom's_rough_share_of_the_motion_along_the_path": 0.57, "atoms_around_the_adatom_A": "C 0.00 0.00 0.00; Co 0.00 0.70 -1.71; Si 1.73 -0.65 -0.27; Si -1.73 -0.65 -0.27; Si 0.00 -1.80 -1.83; Si 0.00 2.61 -0.27; Si -2.05 1.54 -1.75; Si 2.06 1.54 -1.75; Co -1.86 -2.81 -1.00; Co 1.86 -2.81 -1.00; Si 0.00 0.18 -3.78; Co -3.70 0.32 -0.92; Co 3.71 0.32 -0.92; Si 0.00 -3.97 -0.32; Co -1.89 3.62 -0.93; Co 1.89 3.62 -0.93"}, "other site 1": {"energy_over_the_lowest_site_eV": 0.042, "nearest_neighbours_A": "1 Si at 1.78, 2 Co at 1.81, 1 Si at 1.91", "height_over_the_clean_slab's_outermost_atom_A": -0.04, "most_displaced_atom_of_the_slab": "Si, by 0.66 Å", "adatom's_Bader_charge_e": -1.94, "adatom's_Hirshfeld_moment_muB": 0.0, "change_in_the_work_function_eV": -0.2, "atoms_around_the_adatom_A": "C 0.00 0.00 0.00; Si 1.51 0.85 0.40; Co -0.77 1.56 -0.51; Co 0.97 -1.45 -0.51; Si -1.00 -0.58 -1.52; Si -2.81 0.51 0.04; Si -0.96 -2.69 0.04; Si 1.07 2.75 -1.43; Si 2.92 -0.45 -1.43; Co -2.80 -1.62 -0.71; Si -0.83 1.66 -2.89; Si 1.02 -1.55 -2.89; Co 3.07 1.77 -0.63; Co -0.85 -0.50 -3.73; Si -0.86 3.83 0.01; Si 2.89 -2.66 0.01; Si -2.65 2.73 -1.41; Si 1.04 -3.66 -1.41"}}, "clean_surface": {"work_function_eV": {"r²SCAN+rVV10": 5.36, "rev-vdW-DF2": 5.28, "RPBE": 5.04}}, "free_atom": {"moment_muB": {"r²SCAN+rVV10": 2.0, "rev-vdW-DF2": 2.0, "RPBE": 2.0}}, "run_times": ["r²SCAN+rVV10 relaxation of a clean slab (81 atoms): 831 s on 16 vCPUs (AMD EPYC).", "search for sites and paths on the learned potential PET-OMat-S v1.0.0 (82 atoms): 179 s on 8 vCPUs (AMD EPYC).", "r²SCAN+rVV10 single points that steer the search in the DFT code, 5 runs (82 atoms): 10 to 37 s each on one H100.", "search for sites and paths on the learned potential PET-OMat-S v1.0.0, corrected to the DFT points so far, 5 runs (82 atoms): 402 to 548 s each on 8 vCPUs (AMD EPYC, Intel Xeon).", "r²SCAN+rVV10 points that settle a minimum, and its search for lower states, in the DFT code, 2 runs (82 atoms): 48 to 98 s each on one H100.", "r²SCAN+rVV10 points that settle a saddle, and its search for lower states, in the DFT code, 5 runs (82 atoms): 46 to 64 s each on one H100.", "r²SCAN+rVV10 single point of a clean slab, with the search for lower states, in the DFT code (81 atoms): 349 s on 16 vCPUs (AMD EPYC).", "r²SCAN+rVV10 states of a free atom in the DFT code (1 atoms): 70 s on 8 vCPUs (Intel Xeon).", "r²SCAN+rVV10 single points for the adatom's vibrations in the DFT code, 2 runs (82 atoms): 21 to 32 s each on one H100.", "rev-vdW-DF2 relaxation of a clean slab, 2 runs (81 atoms): 42 to 301 s each on 16 vCPUs (AMD EPYC).", "rev-vdW-DF2 single point of a clean slab, with the search for lower states, in the DFT code (81 atoms): 312 s on 16 vCPUs (AMD EPYC).", "rev-vdW-DF2 states of a free atom in the DFT code (1 atoms): 68 s on 8 vCPUs (AMD EPYC).", "rev-vdW-DF2 points that settle a minimum, and its search for lower states, in the DFT code, 2 runs (82 atoms): 34 to 35 s each on one H100.", "rev-vdW-DF2 points that settle a saddle, and its search for lower states, in the DFT code, 2 runs (82 atoms): 34 to 44 s each on one H100.", "RPBE relaxation of a clean slab, 2 runs (81 atoms): 31 to 265 s each on 16 vCPUs (AMD EPYC, Intel Xeon).", "RPBE single point of a clean slab, with the search for lower states, in the DFT code (81 atoms): 216 s on 16 vCPUs (AMD EPYC).", "RPBE states of a free atom in the DFT code (1 atoms): 84 s on 8 vCPUs (AMD EPYC 9755).", "RPBE points that settle a minimum, and its search for lower states, in the DFT code, 2 runs (82 atoms): 27 to 30 s each on one H100.", "RPBE points that settle a saddle, and its search for lower states, in the DFT code, 2 runs (82 atoms): 47 to 66 s each on one H100."]}